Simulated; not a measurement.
{"formula": "Zr8Co3Zn", "space_group": "C222", "property": "magnetocrystalline anisotropy and orbital moments", "method": {"name": "r²SCAN with spin–orbit coupling, in the projected form, by second variation, summed by tetrahedra", "program": "dft", "known_error": "On 20 ferromagnetic metals in our tests, given their measured structures and orders, it had the measured easy direction for 16 and the anisotropy constant within a factor of two for 10, but another order can reverse its sign. r²SCAN has no unique form for spins that can tilt. On 60 random magnets with small cells, in the DFT code but with smearing, older PAW data and coarser k-meshes, the spin–orbit part in its multicollinear form, which we trust less, differed from the projected form's by a median of 21%, and had the other sign for 6. In the projected form, second variation came within 10% of self-consistent runs for 56 of the 58 of those that had both."}, "notes": ["The anisotropy is for 0 K, and includes the dipolar energy. We haven't tested the orbital moments against measurements.", "An element's sites are numbered as they come in the structure.", "The remaining notes are on the crystal's structure and ground state.", "r²SCAN puts the magnetic metals Cr, Fe and Co too low in energy beside many of their compounds, so one that has been made can seem unstable, most of all where that element is among its competing phases.", "r²SCAN can give a metal moments that are too large, or that the real one lacks, and can choose the wrong order."], "values": {"anisotropy_constant_MJ_per_m3": 0.017, "anisotropy_energy_meV_per_magnetic_atom": 0.012, "easy_axis": "a", "hard_axis": "c", "direction_is_clear_of_the_k_point_error": false, "orbital_moments_μB": {"spins along a": {"Zr1": -0.006, "Zr3": -0.005, "Co1": 0.003, "Co2": 0.032, "Co3": 0.07}, "spins along b": {"Zr1": -0.003, "Zr3": -0.008, "Co1": 0.005, "Co2": 0.028, "Co3": 0.062}}}, "structure": {"cell": {"a": 5.412, "b": 9.286, "c": 8.991}, "sites": [["Zr", "4k", 0.25, 0.25, 0.5848], ["Zr", "4k", 0.25, 0.25, 0.9191], ["Zr", "8l", 0.2473, 0.4158, 0.2375], ["Co", "2a", 0, 0, 0], ["Co", "2b", 0, 0.5, 0], ["Co", "2c", 0.5, 0, 0.5], ["Zn", "2d", 0, 0, 0.5]], "relaxed_in": "r²SCAN", "starting_structure": "a calculated one, made by putting other elements into a structure from the Materials Project or the Crystallography Open Database and relaxing it with the learned potential PET-OMat"}, "ground_state": {"method": "r²SCAN", "program": "dft", "energy_above_hull_meV_per_atom": 66, "magnetic_order": "ferromagnetic"}, "notes_on_the_results": {"notes": ["Spin–orbit coupling is added to the collinear state by second variation. In r²SCAN the spin moments within atomic spheres are Zr1 −0.10, Zr3 −0.09, Co2 0.54, Co3 1.28, Zn −0.03 μB.", "The easiest direction comes out as a. Spins along b cost 0.0119 meV per magnetic atom more, and along c, the hardest, 0.1185. The barrier between the first two is K = 0.017 MJ/m³, to within about 0.049 from the k-points and how they are summed. K is too near its error, so which direction is easier isn't settled.", "In meV per magnetic atom, the energy along b less that along a is made of −0.0176 from spin–orbit coupling in second variation with smearing, +0.0291 from removing the smearing and +0.0004 from the dipolar fields between the atoms (without a sample's shape). Half the change in each element's spin–orbit energy is Zr −0.0066, Co −0.0133, Zn +0.0025. That splits what two elements cause together equally between them, and would add up to the first part if second order were exact. The shares leave out what removing the smearing adds, so they are at best a rough guide to which element causes the anisotropy.", "Orbital moments are means over a site's atoms, projected on orthogonalised (Löwdin) atomic orbitals, in second variation, and positive where parallel to the atom's spin.", "The dipolar part is summed over the spin density of the run without spin–orbit coupling. It leaves out each atom's field on itself, taking an atom to be all the points that lie nearest to it. With touching spheres as the atoms, it would be +0.0012 meV per magnetic atom, in place of +0.0004.", "In its projected form, r²SCAN sees the spin density only along the direction that is being tested, so a tilt of the spins away from that direction has no exchange field.", "The finest k-mesh has 1,440 points. The directions' energies are summed on it by tetrahedra, which have no smearing but converge more slowly with the k-mesh. The density, the spin and orbital moments and the elements' shares have a Gaussian smearing of 0.1 eV. The PAW data and the cutoff, of 561 eV, are the defaults of the DFT code."]}, "run_times": {"this_property": ["r²SCAN single point (12 atoms, 180 k-points, spin-polarised): 67 s on 8 vCPUs (Intel Xeon).", "NumPy and SciPy, dipolar sum over the spin density: 6 s on 8 vCPUs (Intel Xeon).", "r²SCAN single point with force-theorem magnetic anisotropy, continued from the converged state (12 atoms, 180 k-points, 1,440-point k-mesh for the non-self-consistent bands, spin-polarised): 5.9 min on 8 vCPUs (Intel Xeon).", "Together these used 57 vCPU-minutes."]}}